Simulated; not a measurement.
{"formula": "ScRuIrSi", "space_group": "F-43m", "property": "band gap", "method": {"name": "HSE06, without phonons or spin–orbit coupling, but for the values that name the coupling", "program": "dft", "known_error": "In our tests on 13 compounds of Ru, Rh or Os without moments, to which it gave under 2.3 eV, HSE06's gap was always wider than the measured one, by 0.35 eV on average."}, "notes": ["The change that spin–orbit coupling makes to the gap is from HSE06 made self-consistent with it."], "caution": "Some of these results are doubtful; see the notes after them.", "values": {"band_gap_eV": 0.35, "gap_type": "indirect, but nearly direct", "valence_top_at": "Γ", "conduction_bottom_at": "X", "least_direct_gap_eV": 0.38, "least_direct_gap_at": "Γ", "band_gap_with_spin_orbit_eV": 0.16, "gap_type_with_spin_orbit": "indirect", "least_direct_gap_with_spin_orbit_eV": 0.2}, "structure": {"cell": {"a": 6.095}, "sites": [["Sc", "4a", 0, 0, 0], ["Ru", "4c", 0.25, 0.25, 0.25], ["Ir", "4d", 0.75, 0.75, 0.75], ["Si", "4b", 0.5, 0.5, 0.5]], "relaxed_in": "r²SCAN", "starting_structure": "a calculated one from the Alexandria database"}, "ground_state": {"method": "r²SCAN", "program": "dft", "energy_above_hull_meV_per_atom": 43, "band_gap_eV": 0.0, "band_gap_with_spin_orbit_eV": 0.0, "magnetic_order": "none"}, "notes_on_the_results": {"notes": ["In so narrow a gap the coupling may have inverted the bands, which this calculation doesn't check.", "The remaining notes are on the crystal's structure and ground state.", "The ground state's bands, in r²SCAN, touch or overlap only slightly, and that functional can close a real gap."]}, "run_times": {"this_property": ["HSE06 single point with band energies, 4 runs (4 atoms, 7×7×7 k-mesh): from 11 s (bands at 1 k-point) to 19 s (bands at 2 k-points) on 16 vCPUs, summing to 56 s.", "HSE06+SOC single point with band energies, 5 runs (4 atoms, 7×7×7 k-mesh): from 95 s (bands at 2 k-points) to 2.5 min (bands at 15 k-points) on 16 vCPUs, summing to 9.2 min.", "Together these used 2.7 vCPU-hours."]}}